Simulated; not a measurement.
{"formula": "SmAu3Al7", "space_group": "R-3c", "property": "orbital make-up of the electronic states", "method": {"name": "r²SCAN, with Löwdin's projections of the states", "program": "our DFT code", "known_error": "In our tests on 61 crystals, our DFT code and VASP agreed within 0.05 eV on a centre and 1 point on a share nine times in ten, but another choice of orbitals often changes a share by 10 to 60% of itself, and typically moves a centre by 0.1 eV, or by 0.3 for an early metal's d and 0.7 for a metal's p."}, "notes": ["Our DFT code projects the states on free atoms' orbitals, made orthogonal by Löwdin's method, and our own script averages over energy, so counts and shares are approximate.", "A shell's centre is the mean energy of the middle 80% of its filled states, over all its element's atoms, and its marks are the means around their 10% and 90% points. Its count includes its share of the bonds, so a formally empty shell has one too.", "Energies are from the Fermi level, and states are counted down to −12 eV, or −17 for Sm 5d and Al 3p. A shell may have gaps between its marks, so its centre is a mean and needn't be a level. Weight in a distant band can pull a mark far out, and the centre too.", "Densities of states are of both spins, and are converged to about 5%, except beside narrow peaks and in dips. Those at the Fermi level are averaged over about 0.1 eV, so beside a steep edge they take in its tail.", "The rest of the states lies in shells that aren't named, such as most elements' outer s, or in no orbital, as between the atoms. Most metals' empty p shells aren't projected on, so their neighbours' counts and shares take in part of that weight.", "The d shell of Sm is wide enough to take in part of the neighbours' states, so its weight in the filled states and at the Fermi level can be too high.", "These states are calculated without spin–orbit coupling, which would split Au 5d.", "The remaining notes are on the crystal's structure and ground state.", "Sm is calculated as trivalent, with its 4f electrons held in the core, so their moment and levels are left out. Its PAW file is pslibrary's, regenerated with an added f projector that was set by agreement with VASP.", "The ground state's values with spin–orbit coupling are our DFT code's without it, plus the changes that VASP finds in r²SCAN, since our DFT code can't add it with our PAW files that hold 4f electrons in the core."], "values": {"filled_shells": {"Sm 5d": {"electrons_per_atom": 2.4, "centre_eV": -2.51, "lower_mark_eV": -6.9, "upper_mark_eV": -0.5}, "Au 5d": {"electrons_per_atom": 9.5, "centre_eV": -6.09, "lower_mark_eV": -7.0, "upper_mark_eV": -4.7}, "Al 3p": {"electrons_per_atom": 2.2, "centre_eV": -3.78, "lower_mark_eV": -8.2, "upper_mark_eV": -0.8}}, "states_at_the_fermi_level_per_eV_per_atom": 0.18, "mean_states_per_eV_per_atom_in_ranges_from_the_fermi_level": {"−1.5 to 0 eV": 0.4, "−0.3 to 0 eV": 0.22, "0 to 0.3 eV": 0.15, "0 to 1.5 eV": 0.23}, "shares_at_the_fermi_level_percent": {"Al 3p": 55, "Sm 5d": 15, "Au 5d": 6, "the rest": 24}, "states_at_the_fermi_level_per_eV_per_atom_of_its_element": {"Sm 5d": 0.29, "Au 5d": 0.036, "Al 3p": 0.15}}, "structure": {"cell": {"a": 8.086, "c": 21.027}, "sites": [["Sm", "6b", 0, 0, 0], ["Au", "18e", 0.3235, 0, 0.25], ["Al", "6a", 0, 0, 0.25], ["Al", "36f", 0.01, 0.2045, 0.1371]], "relaxed_in": "r²SCAN", "starting_structure": "a measured one from the Crystallography Open Database"}, "ground_state": {"method": "r²SCAN", "program": "our DFT code", "energy_above_hull_meV_per_atom": 5, "magnetic_order_without_4f_moments": "none"}, "notes_on_the_results": {"notes": ["Within 1.5 eV of the Fermi level the density of states, per eV and atom and averaged over about 0.1 eV, is highest (0.54) at −0.70 eV. It stays above half of that from −2.68 to −0.33 eV, which reaches beyond those 1.5 eV. Within 1.5 eV of the Fermi level it is lowest (0.063) at +0.60 eV."]}, "run_times": {"this_property": ["Our DFT code, r²SCAN single point with density of states (22 atoms, 6×6×6 k-mesh, 10×10×10 k-mesh for the density of states): 51 s on 16 vCPUs (AMD EPYC)."]}}